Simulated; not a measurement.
{"material": "amorphous SiO₂/largely crystalline HfO₂ with an oxide layer of 75% La and 25% Rb", "family": "dipole layers between amorphous silica and largely crystalline hafnia", "design": {"dopant": "Rb", "codopant": "La", "share": 75}, "added_cations_1e14_per_cm2": {"La": 5.44, "Rb": 1.81}, "method": "Learned potentials made this structure. NEP89 quenched the two films, and PET-MAD relaxed them, and then, with every mass set to 25 u, melted the middle of the stack at 5000 K, held it at 3200 K for 4.5 ps, cooled it to 1400 K in 9 ps and then to 100 K, and relaxed it. r²SCAN at 500 eV (PAW, Γ point, dipole correction) then relaxed it for up to 12 steps, towards 0.12 eV/Å. Atoms tagged 0 stayed where the potentials put them, and those tagged 2 moved as one body. The undoped stacks' and crystalline oxides' values were calculated beforehand in the DFT code, with the same PAW files. A threshold shift is the vacuum step of a blank, which is the same stack with a layer of HfO₂, less this stack's.", "check_against_measurements": "This method missed its check: for six elements, differences between mean shifts were 0.32 V off, where 0.25 was allowed and predicting no change gives 0.44. That supports a large change's direction, and not its size. The other quantities are unchecked. No measured shift was compared for Rb.", "limits": "There is no silicon channel, gate metal or fixed charge, and the layer was put at the interface by hand. The potentials have no explicit long-range electrostatics. PET-MAD's energies favour large dipoles more than r²SCAN's do, so it probably exaggerates differences between layers. The slab's free faces can set its gap. The melt's height is fixed by an assumed volume for each oxide, which the added thickness mostly repeats.", "note": "This is one small glass. Its step scatters from glass to glass by 0.6 to 1.2 V, depending on the layer, so only the mean of many is a prediction. A state's shares are as the DFT code divides it among the atoms, and another division would give other shares.", "zero_of_the_shifts": "The blank only adds HfO₂ to HfO₂, which should shift nothing, yet its vacuum step lies 0.26 ± 0.05 V from that of the stack with no layer, for an unknown cause. So the zero of these shifts is unsure by about that much, and those from the blank were mostly more negative than the measured ones.", "threshold_shift_of_all_cells_V": {"mean": -1.153, "standard_error": 0.085, "cells": 126, "mean_from_the_stack_with_no_layer": -0.885}, "r2SCAN": {"vacuum_step_hafnia_less_silica_eV": 0.031, "slab_gap_eV": 3.967, "highest_filled_state_shares": {"Si": 0.0, "O": 0.95, "Hf": 0.05, "La": 0.0, "Rb": 0.0}, "lowest_empty_state_shares": {"Si": 0.13, "O": 0.61, "Hf": 0.02, "La": 0.19, "Rb": 0.05}, "threshold_shift_V": -0.993, "largest_force_left_eV_per_angstrom": 0.151, "dopants": {"La": {"effective_coordination_number": 4.47, "oxygen_bond_angstrom": 2.362, "share_of_its_oxygens_on_Si": 0.68, "share_of_its_oxygens_on_Hf": 0.32}, "Rb": {"effective_coordination_number": 5.99, "oxygen_bond_angstrom": 3.026, "share_of_its_oxygens_on_Si": 0.54, "share_of_its_oxygens_on_Hf": 0.46}}, "Si_O_Si_bridges": 40, "oxygens_on_one_Si": 16, "O_O_bonds": 0}, "structure_from_the_learned_potentials": {"cell_angstrom": [10.5, 10.5, 29.0], "elements": "Si O Si O O Si Si O Si O O O O Si O Si O O O O Si O Si O O Si Si Si O O O O Si O O Si O O O Si O O O Si O Si O O O O O O O Si Si O O O O O O O Si Si Si O Si O O Si O O Hf Hf Hf Hf Hf O O O Hf Hf O Hf Hf O O O O O O Hf O O O O O O Hf Hf O Hf O O O O O O Hf O O O Hf O Hf O Hf Hf O O O O O Hf O Hf O O O O O Hf Hf O Hf Hf O O O O O O O O O O O La O La O La O O La O Rb La O La O Rb", "tags": "111100101001000000000101111000010101001010100010101100110001111111110011222122222111221121121212111112121112121222121121221212121221122121112122111111111111111111", "positions_angstrom": [[7.496, 4.902, 8.93], [4.93, 1.243, 12.182], [0.802, 1.99, 11.394], [2.159, 0.715, 16.439], [0.617, 8.298, 5.552], [5.634, 7.336, 8.233], [6.698, 5.306, 11.837], [6.863, 6.361, 8.683], [9.232, 9.81, 15.042], [8.092, 10.269, 7.629], [0.619, 5.64, 5.688], [4.916, 7.947, 9.552], [3.835, 1.949, 5.062], [0.667, 4.243, 6.518], [4.625, 6.351, 7.407], [8.202, 0.136, 6.034], [4.425, 3.103, 7.304], [7.179, 9.641, 5.222], [0.771, 4.534, 8.117], [8.822, 2.155, 8.263], [4.677, 1.736, 8.142], [6.685, 4.521, 10.302], [8.435, 2.931, 6.896], [2.362, 8.767, 9.321], [6.565, 6.95, 12.05], [1.72, 6.3, 11.756], [3.813, 0.906, 11.072], [1.352, 7.004, 6.148], [7.817, 1.752, 5.911], [5.42, 7.312, 5.061], [9.778, 3.491, 6.196], [0.806, 5.721, 10.511], [3.579, 0.453, 5.705], [5.527, 4.536, 12.654], [2.006, 3.444, 6.086], [3.536, 8.33, 10.297], [9.753, 10.49, 5.554], [1.272, 7.04, 7.782], [3.072, 7.068, 11.211], [5.799, 8.831, 5.627], [2.391, 1.581, 11.619], [2.869, 7.014, 5.6], [0.354, 2.806, 12.756], [7.788, 0.97, 8.677], [6.238, 1.427, 8.466], [0.658, 9.84, 6.05], [0.494, 3.085, 10.235], [2.009, 0.063, 5.496], [9.068, 4.904, 9.374], [0.725, 9.852, 7.659], [8.206, 0.334, 10.095], [8.805, 9.031, 11.784], [3.978, 0.544, 7.283], [3.627, 3.347, 5.908], [1.028, 4.085, 13.607], [10.246, 8.786, 9.673], [5.976, 8.555, 7.22], [4.214, 4.76, 5.309], [7.401, 4.099, 7.419], [10.435, 5.023, 14.299], [0.902, 7.293, 12.684], [3.983, 1.609, 9.618], [6.387, 2.844, 16.554], [0.139, 4.548, 9.588], [9.481, 9.9, 10.656], [8.189, 5.03, 12.416], [0.954, 8.53, 8.599], [7.834, 9.744, 14.202], [4.566, 9.791, 5.144], [4.319, 6.324, 5.804], [0.03, 0.594, 11.127], [2.099, 4.909, 12.613], [6.861, 4.247, 22.407], [9.448, 2.494, 23.506], [4.198, 9.496, 23.499], [2.589, 4.203, 18.762], [9.45, 9.494, 23.503], [8.302, 0.748, 23.931], [5.452, 5.995, 21.923], [2.73, 5.996, 22.118], [1.614, 4.247, 22.41], [5.172, 5.948, 19.801], [6.594, 9.283, 18.259], [10.28, 2.414, 19.791], [9.448, 5.993, 23.505], [5.492, 4.25, 23.882], [9.08, 0.313, 16.35], [1.22, 5.842, 18.262], [0.242, 7.749, 23.872], [6.578, 7.732, 20.335], [6.628, 4.261, 20.261], [1.615, 7.747, 22.402], [1.287, 9.409, 18.341], [8.3, 4.247, 23.934], [4.06, 0.684, 20.001], [0.241, 4.242, 23.88], [5.965, 3.338, 18.089], [9.308, 0.604, 19.858], [2.608, 7.732, 18.488], [2.581, 0.634, 18.502], [3.785, 9.458, 18.145], [6.864, 7.742, 22.404], [9.092, 9.171, 18.24], [2.727, 2.499, 22.122], [6.581, 0.852, 19.968], [4.039, 4.226, 20.178], [9.082, 6.069, 18.093], [0.203, 2.489, 21.924], [5.142, 2.466, 19.791], [7.982, 5.993, 22.112], [3.732, 5.862, 18.241], [5.449, 2.505, 21.923], [6.865, 0.747, 22.404], [2.727, 9.498, 22.111], [10.44, 9.41, 19.802], [5.491, 0.748, 23.871], [7.939, 0.457, 18.179], [5.202, 9.5, 19.727], [8.301, 7.74, 23.931], [1.026, 2.66, 18.19], [7.977, 2.499, 22.117], [3.051, 7.751, 23.929], [1.321, 0.79, 20.182], [4.198, 2.498, 23.508], [1.378, 7.647, 20.209], [1.612, 0.747, 22.404], [7.659, 3.884, 16.401], [3.051, 0.745, 23.93], [4.368, 8.98, 14.154], [0.2, 9.498, 21.918], [5.492, 7.747, 23.875], [7.835, 7.687, 18.778], [7.817, 4.333, 18.488], [3.051, 4.25, 23.939], [4.2, 5.997, 23.508], [10.444, 5.951, 19.858], [5.45, 9.493, 21.916], [4.108, 7.724, 19.936], [1.332, 4.244, 20.316], [8.763, 2.441, 18.318], [0.207, 5.992, 21.925], [1.956, 3.357, 14.71], [0.241, 0.742, 23.878], [7.974, 9.494, 22.122], [3.569, 2.477, 18.356], [6.674, 1.285, 16.799], [9.306, 7.636, 20.199], [4.12, 3.099, 13.535], [9.315, 4.267, 19.958], [2.324, 9.367, 15.028], [6.547, 6.102, 18.29], [0.313, 1.909, 16.031], [2.155, 7.566, 16.404], [3.859, 9.733, 11.104], [0.142, 6.402, 16.251], [5.315, 3.124, 15.379], [5.207, 6.251, 15.773], [6.01, 9.242, 12.81], [9.631, 8.2, 15.255], [9.075, 7.087, 12.946], [0.104, 0.004, 14.425], [7.918, 2.382, 13.173]]}, "structure_after_r2SCAN": {"cell_angstrom": [10.5, 10.5, 29.0], "elements": "Si O Si O O Si Si O Si O O O O Si O Si O O O O Si O Si O O Si Si Si O O O O Si O O Si O O O Si O O O Si O Si O O O O O O O Si Si O O O O O O O Si Si Si O Si O O Si O O Hf Hf Hf Hf Hf O O O Hf Hf O Hf Hf O O O O O O Hf O O O O O O Hf Hf O Hf O O O O O O Hf O O O Hf O Hf O Hf Hf O O O O O Hf O Hf O O O O O Hf Hf O Hf Hf O O O O O O O O O O O La O La O La O O La O Rb La O La O Rb", "tags": "111100101001000000000101111000010101001010100010101100110001111111110011222122222111221121121212111112121112121222121121221212121221122121112122111111111111111111", "positions_angstrom": [[7.466, 4.88, 8.92], [4.925, 1.142, 12.127], [0.802, 1.806, 11.27], [2.186, -0.191, 16.188], [0.617, 8.298, 5.552], [5.634, 7.336, 8.233], [6.663, 5.152, 11.778], [6.863, 6.361, 8.683], [9.429, 9.053, 14.926], [8.092, 10.269, 7.629], [0.619, 5.64, 5.688], [4.89, 7.958, 9.512], [3.835, 1.949, 5.062], [0.667, 4.243, 6.518], [4.625, 6.351, 7.407], [8.202, 0.136, 6.034], [4.425, 3.103, 7.304], [7.179, 9.641, 5.222], [0.771, 4.534, 8.117], [8.822, 2.155, 8.263], [4.677, 1.736, 8.142], [6.602, 4.428, 10.224], [8.435, 2.931, 6.896], [2.274, 8.723, 9.399], [6.547, 6.78, 11.918], [1.824, 6.069, 11.709], [3.816, 0.78, 11.034], [1.352, 7.004, 6.148], [7.817, 1.752, 5.911], [5.42, 7.312, 5.061], [9.778, 3.491, 6.196], [0.726, 5.61, 10.557], [3.579, 0.453, 5.705], [5.563, 4.368, 12.675], [2.006, 3.444, 6.086], [3.501, 8.226, 10.287], [9.753, 10.49, 5.554], [1.272, 7.04, 7.782], [3.12, 6.832, 11.041], [5.799, 8.831, 5.627], [2.374, 1.418, 11.527], [2.869, 7.014, 5.6], [0.358, 2.51, 12.675], [7.788, 0.97, 8.677], [6.238, 1.427, 8.466], [0.658, 9.84, 6.05], [0.487, 2.967, 10.166], [2.009, 0.063, 5.496], [9.041, 4.829, 9.369], [0.725, 9.852, 7.659], [8.162, 0.303, 10.084], [8.726, 8.933, 11.71], [3.978, 0.544, 7.283], [3.627, 3.347, 5.908], [1.049, 3.801, 13.46], [10.126, 8.674, 9.574], [5.976, 8.555, 7.22], [4.214, 4.76, 5.309], [7.401, 4.099, 7.419], [10.389, 4.77, 13.951], [1.153, 7.106, 12.708], [3.985, 1.534, 9.6], [6.608, 1.733, 16.303], [0.107, 4.45, 9.579], [9.403, 9.796, 10.586], [8.175, 4.863, 12.283], [0.914, 8.506, 8.594], [8.012, 8.653, 14.23], [4.566, 9.791, 5.144], [4.319, 6.324, 5.804], [0.038, 0.426, 10.961], [2.154, 4.613, 12.476], [7.022, 3.166, 22.142], [9.61, 1.413, 23.241], [4.36, 8.415, 23.233], [2.756, 3.163, 18.492], [9.612, 8.412, 23.238], [8.463, -0.334, 23.666], [5.613, 4.914, 21.658], [2.892, 4.915, 21.853], [1.776, 3.166, 22.145], [5.344, 4.877, 19.531], [6.745, 8.18, 17.999], [10.425, 1.358, 19.556], [9.609, 4.911, 23.24], [5.654, 3.168, 23.617], [9.322, -0.537, 16.267], [1.419, 4.833, 18.012], [0.403, 6.668, 23.607], [6.733, 6.651, 20.083], [6.781, 3.185, 19.987], [1.776, 6.666, 22.137], [1.454, 8.325, 18.059], [8.462, 3.166, 23.669], [4.211, -0.368, 19.723], [0.403, 3.161, 23.614], [6.148, 2.26, 17.806], [9.474, -0.493, 19.63], [2.796, 6.671, 18.239], [2.734, -0.434, 18.204], [3.965, 8.414, 17.87], [7.025, 6.661, 22.138], [9.255, 8.083, 17.967], [2.889, 1.418, 21.857], [6.732, -0.239, 19.718], [4.203, 3.154, 19.903], [9.262, 5.005, 17.85], [0.365, 1.408, 21.659], [5.287, 1.405, 19.515], [8.144, 4.912, 21.847], [3.924, 4.815, 17.976], [5.61, 1.424, 21.657], [7.026, -0.334, 22.139], [2.889, 8.416, 21.845], [10.615, 8.337, 19.537], [5.652, -0.333, 23.606], [8.089, -0.621, 17.991], [5.357, 8.448, 19.473], [8.463, 6.658, 23.666], [1.121, 1.73, 17.942], [8.138, 1.417, 21.852], [3.213, 6.669, 23.664], [1.481, -0.268, 19.881], [4.36, 1.417, 23.243], [1.549, 6.591, 19.954], [1.774, -0.335, 22.139], [7.952, 2.692, 16.144], [3.212, -0.336, 23.664], [4.408, 8.422, 13.938], [0.362, 8.417, 21.653], [5.653, 6.666, 23.61], [8.012, 6.604, 18.563], [7.995, 3.266, 18.248], [3.212, 3.169, 23.674], [4.361, 4.916, 23.243], [10.625, 4.882, 19.606], [5.612, 8.411, 21.65], [4.28, 6.669, 19.672], [1.501, 3.195, 20.056], [8.855, 1.368, 18.19], [0.368, 4.911, 21.66], [1.892, 3.147, 14.675], [0.403, -0.339, 23.613], [8.136, 8.413, 21.856], [3.707, 1.423, 18.072], [6.817, 0.161, 16.556], [9.478, 6.57, 19.962], [4.208, 2.863, 13.588], [9.47, 3.223, 19.726], [2.242, 8.481, 14.705], [6.728, 5.037, 18.031], [0.413, 1.167, 15.792], [2.411, 6.613, 16.128], [3.833, 9.612, 11.112], [0.324, 5.632, 16.089], [5.597, 2.072, 15.086], [5.447, 6.423, 15.755], [6.102, 8.948, 12.787], [10.126, 7.568, 15.072], [9.215, 6.842, 12.742], [0.067, -0.572, 14.129], [7.965, 2.346, 13.182]]}, "run_times": ["melt and quench of 2 cells with the learned potential PET-MAD, 64 runs (162 atoms): 1,971 to 5,144 s each on 4 vCPUs (AMD EPYC, Intel Xeon).", "r²SCAN relaxation, 126 runs (162 atoms): 99 to 1,410 s each on 16 vCPUs (AMD EPYC, Intel Xeon).", "HSE06 single point, 4 runs (162 atoms): 381 to 1,614 s each on 16 vCPUs (AMD EPYC, Intel Xeon)."]}